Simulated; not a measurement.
{"formula": "Ba2AmSbO6", "space_group": "R-3", "property": "orbital make-up of the electronic states", "method": {"name": "r²SCAN, with Löwdin's projections of the states", "program": "our DFT code", "known_error": "In our tests on 61 crystals, our DFT code and VASP agreed within 0.05 eV on a centre and 1 point on a share nine times in ten, but another choice of orbitals often changes a share by 10 to 60% of itself, and typically moves a centre by 0.1 eV, or by 0.3 for an early metal's d and 0.7 for a metal's p."}, "notes": ["Our DFT code projects the states on free atoms' orbitals, made orthogonal by Löwdin's method, and our own script averages over energy, so counts and shares are approximate.", "A shell's centre is the mean energy of the middle 80% of its filled states, over all its element's atoms, and its marks are the means around their 10% and 90% points. Its count includes its share of the bonds, so a formally empty shell has one too.", "What a shell has below the lowest energy that is counted, as in the 2s bands of N, O and F, is left out, so its count can be short.", "Energies are from the valence-band top, and states are counted down to −12 eV, or −17 for Ba 5p and Sb 5s. A shell may have gaps between its marks, so its centre is a mean and needn't be a level. Weight in a distant band can pull a mark far out, and the centre too.", "In reality the 5f states of Am are much changed by spin–orbit coupling and by correlation, which are left out, so their figures are only a rough guide.", "The shares of the highest filled and the lowest empty state are means over any states that are degenerate with them. Those within 0.3 eV can differ, since a flatter band nearby can outweigh that state.", "The rest of the states lies in shells that aren't named, such as most elements' outer s, or in no orbital, as between the atoms. Most metals' empty p shells aren't projected on, so their neighbours' counts and shares take in part of that weight.", "The empty d shell of Ba is projected on for the shares, and not for the counts.", "The d shells of Ba and Am are wide enough to take in part of the neighbours' states, so their weight in the filled states can be too high.", "These states are calculated without spin–orbit coupling, which would split Ba 5p and Sb 5p.", "The remaining notes are on the crystal's structure and ground state.", "Nearly all the compounds of Am from which the hull is built are copies of like elements' compounds, so a missing competing phase is likelier than usual.", "A partly filled 5f shell has several states in r²SCAN, and a calculation can end in one that is up to 0.1 eV per atom above the lowest, with another gap and another ranking of the magnetic orders. In our tests against measurement, r²SCAN bound trivalent americium too weakly, by about 0.8 eV for each Am atom, and tetravalent by 0.4. So it can make americium divalent where it really isn't.", "The ground state's moments on americium are the spins alone, without the orbital moments that spin–orbit coupling brings. In trivalent americium, the usual kind, the orbital moment cancels the spin, so americium may really have no moment.", "r²SCAN puts the filled 5f levels of americium too high and the empty ones too low, so the real gap may be much wider than r²SCAN's, as it was by 1.5 to 2 eV in our tests of three dioxides.", "The ground state's two gaps alone don't show whether spin–orbit coupling has inverted the bands.", "With spin–orbit coupling a gap in r²SCAN is usually too narrow, unless the bands are inverted, so it needn't be nearer the real one than the gap without.", "r²SCAN can choose the wrong magnetic order, or give one to a crystal that really has none."], "values": {"filled_shells": {"Ba 5p": {"electrons_per_atom": 5.9, "centre_eV": -13.06, "lower_mark_eV": -13.2, "upper_mark_eV": -12.5}, "Am 6d": {"electrons_per_atom": 1.3, "centre_eV": -4.5, "lower_mark_eV": -6.5, "upper_mark_eV": -3.5}, "Am 5f": {"electrons_per_atom": 6.3, "centre_eV": -0.84, "lower_mark_eV": -3.1, "upper_mark_eV": -0.2}, "Sb 5s": {"electrons_per_atom": 0.7, "centre_eV": -9.47, "lower_mark_eV": -9.7, "upper_mark_eV": -8.9}, "Sb 5p": {"electrons_per_atom": 1.1, "centre_eV": -6.29, "lower_mark_eV": -6.7, "upper_mark_eV": -5.5}, "O 2p": {"electrons_per_atom": 5.0, "centre_eV": -4.0, "lower_mark_eV": -6.4, "upper_mark_eV": -2.8}}, "shares_within_0.3_eV_of_the_valence_band_top_percent": {"Am 5f": 84, "O 2p": 12, "Ba 5d": 1, "the rest": 2}, "shares_within_0.3_eV_of_the_conduction_band_bottom_percent": {"Am 5f": 87, "O 2p": 6, "Sb 5s": 2, "Ba 5d": 1, "the rest": 3}, "shares_of_the_highest_filled_state_percent": {"Am 5f": 78, "O 2p": 19, "Ba 5d": 1, "the rest": 2}, "shares_of_the_lowest_empty_state_percent": {"Am 5f": 89, "O 2p": 4, "Sb 5s": 4, "the rest": 3}, "other_spins_edge_below_the_valence_band_top_eV": 2.5, "other_spins_edge_above_the_conduction_band_bottom_eV": 1.86, "top_and_bottom_have_opposite_spins": false}, "structure": {"cell": {"a": 6.087, "c": 14.668}, "sites": [["Ba", "6c", 0, 0, 0.2513], ["Am", "3a", 0, 0, 0], ["Sb", "3b", 0, 0, 0.5], ["O", "18f", 0.0266, 0.4715, 0.245]], "relaxed_in": "r²SCAN", "starting_structure": "a guess, made by putting other elements into another crystal's structure, with its cell estimated from like compounds, by learned potentials and a fit to DFT's volumes"}, "ground_state": {"method": "r²SCAN", "program": "our DFT code", "energy_above_hull_meV_per_atom": 0, "magnetic_order": "ferromagnetic"}, "notes_on_the_results": {"notes": ["The highest energy at which Ba 5p holds most of the states is −12.88 eV, and the next band begins 2.95 eV above that."]}, "run_times": {"this_property": ["Our DFT code, r²SCAN single point with density of states, 2 runs (10 atoms, 6×6×6 k-mesh, 11×11×11 k-mesh for the density of states, spin-polarised): 47 to 51 s each on 16 vCPUs (Intel Xeon).", "Of these, the runs added for the analysis of the shells (methods run: r²SCAN) used 14 vCPU-minutes.", "Of these, the runs added for the analysis of the band edges (methods run: r²SCAN) used 13 vCPU-minutes.", "A calculation may also rest on runs that weren't added for it."]}}